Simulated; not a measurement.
{"formula": "Ti2IrPdCu2In2", "space_group": "P-4m2", "property": "Bader charges", "method": {"name": "r²SCAN, with Bader's analysis of the density", "program": "our DFT code", "known_error": "In our tests on over 100 crystals, our DFT code's and VASP's mean charges of an element differed by 0.01 e in the median, and by about 0.3 e at most, in perchlorates, where our DFT code's match a calculation with all the electrons."}, "notes": ["A Bader charge is not an oxidation state: in a salt it's usually smaller, and in an alloy it also counts how the atoms share the space.", "Our own script averages the atoms' charges, and gives any maximum of the density on a bond between two like atoms of a non-metal or metalloid to those atoms.", "Electrons between the atoms, as in an electride, count as an atom's unless the density has a maximum there.", "The values leave out spin–orbit coupling."], "structure": {"cell": {"a": 4.435, "c": 6.35}, "sites": [["Ti", "2g", 0, 0.5, 0.2355], ["Ir", "1a", 0, 0, 0], ["Pd", "1c", 0.5, 0.5, 0.5], ["Cu", "1b", 0.5, 0.5, 0], ["Cu", "1d", 0, 0, 0.5], ["In", "2g", 0, 0.5, 0.7427]], "relaxed_in": "r²SCAN", "starting_structure": "a calculated one from the Open Quantum Materials Database"}, "values": {"mean_charges_e": {"Ti": 1.44, "Ir": -1.71, "Pd": -1.18, "Cu": -0.33, "In": 0.33}, "mean_basin_volumes_Å3": {"Ti": 10.3, "Ir": 22.8, "Pd": 20.1, "Cu": 14.2, "In": 16.4}}, "ground_state": {"method": "r²SCAN", "program": "our DFT code", "energy_above_hull_meV_per_atom": 73, "magnetic_order": "none"}, "run_times": {"this_property": ["Our DFT code, r²SCAN single point with Bader charges (8 atoms, 720 k-points): 44 s on 4 vCPUs (Intel Xeon)."]}}